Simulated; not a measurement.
{"formula": "Ag2PS3", "space_group": "P2_12_12_1", "property": "relaxed structure and formation energy", "method": {"name": "r²SCAN", "program": "dft", "known_error": "On compounds other than oxides and halides in our tests, it missed measured formation enthalpies by 0.06 eV per atom and volumes by 1.6% on average. Its competing phases and elements may have used any of our builds. Put on one zero, their energies agreed within 0.13 meV per atom in nine of ten, but about one magnetic run in fifty ended in another state."}, "notes": ["The hull is built from a list of measured and predicted phases of these elements, in the same method. Most of those were relaxed by a learned potential and then loosely by DFT, which in a few left the potential's cell as it was.", "In our tests the cohesive energies of 22 transition metals missed by 0.4 eV per atom on average, and a compound carries its elements' errors in proportion.", "A label such as Ag1 counts that element's sites, in the structure's order.", "The formation energy is relative to fcc Ag, black P (measured enthalpies usually start from red P or else from white P, which lies higher) and orthorhombic S₈.", "r²SCAN puts Cu's and Ag's filled d levels too high, so such a compound's gap is typically 0.6 to 1.1 eV too narrow, and can close."], "values": {"formation_energy_eV_per_atom": -0.266, "energy_above_hull_meV_per_atom": 0, "cohesive_energy_eV_per_atom": 3.26, "band_gap_eV": 1.88, "gap_is_direct": false, "least_direct_gap_eV": 1.95, "density_g_per_cm3": 4.6, "volume_Å3_per_atom": 20.61, "magnetic_order": "none", "dimensions_of_bonding": 3, "is_polar": false, "nearest_neighbours_Å": {"P–S": 2.01, "Ag–S": 2.52}, "neighbours": {"Ag1": "6 S (4 at 2.63 to 2.72 and 2 at 3.08 to 3.31 Å) and 2 Ag at 3.07 and 3.25 Å [AgS₆ octahedron, uneven bonds, angles 67 to 126°; 2 more S at 3.87 to 3.96 Å]", "Ag2": "5 S at 2.54 to 3.06 Å and 2 Ag at 2.99 and 3.07 Å [1 more S at 3.45 Å]", "Ag3": "5 S (2 at 2.52 and 3 at 2.84 to 3.10 Å, the nearest two 170° apart) and 2 Ag at 2.99 and 3.07 Å [1 more S at 3.55 Å]", "Ag4": "4 S at 2.56 to 2.70 Å and 1 Ag at 3.07 Å [AgS₄, with angles of 92 to 131°]", "P1 and P2": "3 S at 2.01 to 2.07 Å and 1 P at 2.30 Å", "S1, S3 and S5": "1 P at 2.01 to 2.07 Å and 3 Ag at 2.52 to 2.88 Å", "S2": "1 P at 2.04 Å and 4 Ag (2 at 2.57 to 2.63 and 2 at 3.06 to 3.08 Å)", "S4": "1 P at 2.03 Å and 4 Ag (3 at 2.56 to 2.88 and 1 at 3.31 Å)", "S6": "1 P at 2.03 Å and 3 Ag (1 at 2.54, 1 at 2.69 and 1 at 3.10 Å)"}, "shortest_distances_of_other_pairs_Å": {"Ag–P": 3.49}, "lowest_mixture_of_other_formulas": [{"formula": "Ag3PS4", "space_group": "Pmn2_1", "share_of_atoms": 0.889, "formation_energy_eV_per_atom": -0.266, "structure_is_from": "the Materials Project"}, {"formula": "PS", "space_group": "P2_1/c", "share_of_atoms": 0.111, "formation_energy_eV_per_atom": -0.194, "structure_is_by_analogy": true}], "energy_above_that_mixture_meV_per_atom": -8}, "measured": ["Measured at an unlisted temperature: a = 6.303 Å, b = 11.073 Å and c = 13.901 Å (Acta Crystallographica C 39, 1485, 1983; COD 2018860). The relaxed volume is 2.0% larger. In the measured cell, the relaxed fractional coordinates put every atom within 0.29 Å of its measured place. One Ag atom's nearest Ag in the measured crystal lies at 3.18 Å, and in the relaxed one those two lie 3.07 Å apart. Either the calculation or the measurement may be at fault, since published coordinates are often much less sure than the cell.", "Measured: volume 20.21 Å³/atom (diffraction)."], "structure": {"cell": {"a": 6.293, "b": 11.113, "c": 14.146}, "sites": [["Ag", "4a", -0.0275, 0.1884, 0.3877], ["Ag", "4a", 0.0849, 0.1438, 0.6091], ["Ag", "4a", 0.0944, 0.8768, 0.6363], ["Ag", "4a", 0.2108, 0.7934, 0.3769], ["P", "4a", 0.0692, 0.5025, 0.4581], ["P", "4a", 0.1124, 0.4702, 0.2984], ["S", "4a", 0.086, 0.166, 0.0341], ["S", "4a", 0.1056, 0.8628, 0.991], ["S", "4a", 0.139, 0.4868, 0.0156], ["S", "4a", 0.1809, 0.9685, 0.2606], ["S", "4a", 0.2164, 0.3845, 0.7511], ["S", "4a", 0.235, 0.6904, 0.7872]], "relaxed_in": "r²SCAN", "before_relaxation": {"source": "a measured one from the Crystallography Open Database", "space_group": "P2_12_12_1", "cell": {"a": 6.303, "b": 11.073, "c": 13.901}, "sites": [["Ag", "4a", 0.0004, 0.1891, 0.3794], ["Ag", "4a", 0.0979, 0.1375, 0.6122], ["Ag", "4a", 0.0981, 0.8627, 0.6235], ["Ag", "4a", 0.1721, 0.8002, 0.3682], ["P", "4a", 0.085, 0.502, 0.4599], ["P", "4a", 0.1282, 0.4791, 0.299], ["S", "4a", 0.0699, 0.1643, 0.024], ["S", "4a", 0.0886, 0.8592, 0.9934], ["S", "4a", 0.1239, 0.4903, 0.0184], ["S", "4a", 0.1682, 0.9831, 0.2594], ["S", "4a", 0.1982, 0.3764, 0.7525], ["S", "4a", 0.2219, 0.6801, 0.7803]]}}, "notes_on_the_results": {"notes": ["DFT reaches this structure both by itself and after a learned potential has taken the relaxation's first steps. No distortion of lower symmetry was looked for, except any that an order of spins or orbitals brings, so the crystal may be unstable against one.", "Its formula gives only the ratio of its atoms. Judged by their distances, some form P2S6 groups.", "Through its 4 to 6 S, each Ag shares a face with 0 to 1 Ag, edges with 0 to 2 Ag and 0 to 1 P, and corners with 6 to 9 Ag (Ag–S–Ag 72 to 158°) and 4 to 5 P. Through its 3 S, P1 shares corners with 10 Ag. Through its 3 S, P2 shares an edge with 1 Ag, and corners with 8 Ag.", "The PS in the mixture lies 30 meV per atom below a measured form, which is in space group C2/c (COD 2106562).", "Another structure of this formula, a measured one (COD 2105370) in space group P2_1/c, is level with the crystal, and its volume is about 3% larger.", "The relaxed crystal is itself among the listed phases, one from the Materials Project, and the Materials Project or the COD lists a sample in its space group.", "No moments survive from a start with parallel spins.", "The band gap is indirect, from the zone-boundary point k = (0.5, 0.5, 0) to Γ. The least direct gap lies at Γ. Here k is in the reciprocal axes of the conventional cell."]}, "run_times": {"relaxation_and_ground_state": ["The learned potential PET-MAD, first guess at the structure, which DFT may not use (48 atoms): 22 s on 4 vCPUs (AMD EPYC).", "r²SCAN single point, 3 runs (48 atoms): from 44 s (12 k-points, spin-polarised) to 73 s (8 k-points, spin-polarised) on 4 vCPUs, summing to 2.8 min.", "r²SCAN relaxation, 2 runs (48 atoms, 8 k-points): 48 s (8 steps) and 1.9 min (6 steps) on 4 vCPUs.", "r²SCAN single point with band energies, 2 runs (48 atoms, 12 k-points): 37 s (bands at 20 k-points) and 53 s (bands at 40 k-points) on 16 vCPUs (AMD EPYC).", "Together these used 48 vCPU-minutes."]}}